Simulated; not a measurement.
{"formula": "LaCrO4", "space_group": "I4_1/amd", "property": "electric field gradients and quadrupole couplings", "method": {"name": "r²SCAN+U (U = 1 eV on Cr)", "program": "dft", "known_error": "In our tests on 74 crystals, none a known magnet or with a U, 83 quadrupole couplings lay typically 10% from the measured ones, but small ones can be far off, and in four salts with nearly degenerate d orbitals Fe's Mössbauer splittings were mostly 1.6 to 3 times too large."}, "notes": ["The gradients are for atoms at rest. Vzz is the tensor's principal value of largest size. A coupling is the size of eQVzz/h, for the isotope's tabulated quadrupole moment Q (Stone, IAEA, INDC(NDS)-0833, 2021).", "The gradients are those of the magnetic state, whose order, uneven filling of the orbitals or slight distortion can give a site a gradient or an asymmetry that the structure's symmetry forbids. Where it makes a site's atoms differ, the largest is given. An NQR line leaves out the hyperfine field of that order, which would split it.", "The remaining notes are on the crystal's structure and ground state.", "r²SCAN+U can choose the wrong magnetic order, or give one to a crystal that really has none."], "caution": "The crystal's structure or ground state is in some doubt; see the notes after the results.", "structure": {"origin_choice": 2, "cell": {"a": 7.437, "c": 6.504}, "sites": [["La", "4a", 0, 0.75, 0.125], ["Cr", "4b", 0, 0.25, 0.375], ["O", "16h", 0, 0.0756, 0.2065]], "relaxed_in": "r²SCAN+U (U = 1 eV on Cr)", "starting_structure": "a guess, made by putting other elements into another crystal's structure, and relaxing or resizing it with learned potentials"}, "values": {"sites": {"La": {"Vzz_1e21_V_per_m2": -0.34, "asymmetry": 0.0, "Vzz_axis": "along c", "isotope": "139La", "quadrupole_coupling_size_MHz": 1.68, "highest_NQR_line_MHz": 0.359}, "Cr": {"Vzz_1e21_V_per_m2": 5.6, "asymmetry": 0.0, "isotope": "53Cr", "quadrupole_coupling_size_MHz": 20.3, "highest_NQR_line_MHz": 10.2}, "O": {"Vzz_1e21_V_per_m2": -5.0, "asymmetry": 0.7, "isotope": "17O", "quadrupole_coupling_size_MHz": 3.1, "highest_NQR_line_MHz": 0.861}}}, "ground_state": {"method": "r²SCAN+U", "program": "dft", "energy_above_hull_meV_per_atom": 2, "magnetic_order": "antiferromagnetic"}, "notes_on_the_results": {"notes": ["The remaining notes are on the crystal's structure and ground state.", "The electrons with a U may settle in several states, and this is the lowest that a search found in this cell.", "In our tests on oxides of tetravalent or pentavalent Cr, so narrow a gap in r²SCAN with a U was typically a quarter of HSE06's. So it may be several times too narrow, though the only one that we could set against measurement was too wide."]}, "run_times": {"this_property": ["r²SCAN+U single point with electric field gradients (12 atoms, 6×6×6 k-mesh, spin-polarised): 44 s on 4 vCPUs (AMD EPYC)."]}}